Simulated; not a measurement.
{"formula": "AsSeI", "space_group": "P2_1/m", "property": "relaxed structure and ground state", "method": {"name": "PBE", "program": "dft", "in_general": "The crystal is relaxed with density functional theory in a plane-wave PAW code, using PBE, a GGA functional, with spin. DFT starts from a learned potential's guess (PET-MAD or PET-OMat) where that lies near the starting structure, and from the starting structure too where the guess goes far. A few collinear magnetic orders are tried wherever a moment survives, and the relaxation keeps the starting symmetry unless such an order lowers it. All this is at 0 K, for perfectly ordered crystals, without zero-point energy, spin–orbit coupling, a Hubbard U or long-range dispersion forces.", "caveats": ["Spin–orbit coupling, which is left out, may narrow this gap. In our tests on 207 iodides, pooled over methods from PBE and r²SCAN to hybrids and G₀W₀, it took 0.2 eV off the gap in the median, and up to 0.5."]}, "structure": {"cell": {"a": 6.922, "b": 3.962, "c": 7.632, "beta": 93.39}, "sites": [["As", "2e", 0.2183, 0.25, 0.4951], ["Se", "2e", 0.9069, 0.25, 0.3099], ["I", "2e", 0.6133, 0.25, 0.7515]], "relaxed_in": "PBE", "starting_structure": "a measured one from the Crystallography Open Database", "before_relaxation": {"space_group": "P2_1/c", "cell": {"a": 8.839, "b": 4.189, "c": 12.729, "beta": 129.99}, "sites": [["As", "4e", 0.2187, 0.1378, 0.3608], ["Se", "4e", 0.0844, 0.5389, 0.1814], ["I", "4e", 0.3577, 0.0106, 0.0819]]}}, "values": {"volume_Å3_per_atom": 34.82, "density_g_per_cm3": 4.46, "formation_energy_eV_per_atom": -0.194, "band_gap_eV": 1.2, "least_direct_gap_eV": 1.44, "magnetic_order": "none"}, "measured": ["The calculation began from the structure of COD 1530126 (Doklady Akademii Nauk SSSR 251, 1396, 1980)."], "notes_on_the_results": {"notes": ["Relaxed AsSeI: space group P2_1/m, 6 atoms in the primitive cell, 34.82 Å³ per atom, 4.46 g/cm³", "The crystal began in space group P2_1/c with 12 atoms in the primitive cell, and ended within 0.03 Å of this higher symmetry.", "Neighbours: As has 3 Se (1 at 2.51 and 2 at 2.65 Å) and 3 I (2 at 3.01 and 1 at 3.27 Å) [AsSe₃I₃ octahedron, uneven bonds, angles 82 to 97°]. Se has 3 As (1 at 2.51 and 2 at 2.65 Å). I has 3 As (2 at 3.01 and 1 at 3.27 Å).", "The strongest bonds, judged by their lengths, form layers, and the shortest contact between those is Se–I at 4.61 Å.", "DFT ends in this structure from a learned potential's guess, which lay near the starting structure.", "Formation energy: −0.194 eV per atom, from grey As (space group R-3m), trigonal Se (space group P3_121) and solid I₂ (space group Cmce).", "Magnetism: no moments survive from a start with parallel spins.", "Band gap (PBE): 1.20 eV, indirect, from a point near k = (0.27, 0.11, 0.44) to the zone-boundary point k = (0, 0, 0.5). The least direct gap is 1.44 eV, at a point near k = (0.33, 0, −0.17). Spin–orbit coupling, which is left out, may narrow this gap. In our tests on 207 iodides, pooled over methods from PBE and r²SCAN to hybrids and G₀W₀, it took 0.2 eV off the gap in the median, and up to 0.5. Here k is in the reciprocal axes of the conventional cell."]}, "run_times": {"this_calculation": ["PBE single point, 2 runs (spin-polarised): 12 s (6 atoms, 48 k-points) and 36 s (12 atoms, 24 k-points) on 4 vCPUs (Intel Xeon).", "PBE relaxation, 3 runs: from 25 s (12 atoms, 24 k-points, 2 steps) to 5.4 min (12 atoms, 24 k-points, 28 steps) on 4 vCPUs (Intel Xeon), summing to 6.6 min.", "PBE relaxation, 2 runs: 17 s (12 atoms, 100 k-points, 3 steps) and 32 s (6 atoms, 200 k-points, 14 steps) on 16 vCPUs (AMD EPYC).", "PBE single point with band energies, 4 runs (6 atoms, 48 k-points): from 5 s (bands at 15 k-points) to 13 s (bands at 105 k-points) on 4 vCPUs (Intel Xeon), summing to 31 s.", "Together these used 45 vCPU-minutes."]}}